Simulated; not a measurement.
{"step": "SiF3* → SiF2* + F*", "face": "HfSi(210)", "about": "Part of a network of reactions for the thermal atomic layer deposition of HfSi on itself. The slab was cut from the crystal at rev-vdW-DF2's lattice (a = 6.878, b = 3.778, c = 5.234 Å), and is 6.0 Å thick, with its lowest 42% of atoms held and Si outermost. In rev-vdW-DF2 it had the lowest surface energy of 39 endings of 9 low-index faces that aren't polar, each in its smallest cell, at chemical potentials midway between those of the film's equilibria with its two neighbouring solids. In rev-vdW-DF2's tests of this slab with Cl, CO and an adatom, a finer k-mesh than the energies' moved an energy of adsorption by up to 0.004 eV (0.2%), a wider cell (where the site was the same) by 0.009 eV (0.5%), and more held layers by 0.07 eV (4.1%), where the percentages are of those energies' mean size.", "method": "Plane-wave PAW DFT in our DFT code. rev-vdW-DF2 made the structures and vibrations, from starts that learned potentials proposed, and r²SCAN+rVV10, optB88-vdW and RPBE are single points on those structures. optB88-vdW is close kin to rev-vdW-DF2, so their agreement shows little, and RPBE has no dispersion, so it binds large fragments too weakly. A star marks what is adsorbed. Each fragment is alone in its cell on a clean face, where a film that grows is crowded and rough. Energies are electronic, with no zero-point energy unless they say so. The slab is Hf24Si24, with its lowest 20 atoms held, in a cell of 1.07 nm² by 22.5 Å, with a dipole correction. Its k-mesh is 2×2 shifted for structures and 3×3 for energies, which are extrapolated from a Gaussian smearing of 0.2 eV. Each energy had a search for lower electronic states. rev-vdW-DF2's also tested for a magnet, and the other methods have spin only where it found one. Wavenumbers are with the slab held still, so by the reduced mass the stretch of a bond to one of its atoms is too low, by up to about half where that atom is much the lighter. Reactants and products are each at their lowest found, and apart, from runs that aren't among those timed here. Atoms count as bonded within 1.22 times the sum of their covalent radii plus 0.1 Å, and hollows of different stacking aren't told apart.", "search": "The learned potential PET-MAD began 18 scans and 40 guesses with the bonds half made, and refined the lowest, which it also tried at 24 other places. Another learned potential climbed from 32 copies of the lowest tops. DFT tried 3 of the lowest paths, and a lower one may exist. Moves between sites and conformers are taken to be faster than the step. One calculator jumped between all these structures, which is the likely cause of any warning on its trajectory's energy.", "known_errors": ["Against 15 barriers of small molecules on Ru, Rh, Ir and NiAl, derived from measurements (three are those of functionals that match molecular beams, one of them RPBE), the mean absolute error was 0.41 eV (46% of the mean size) in rev-vdW-DF2, 0.50 (55%) in r²SCAN+rVV10, 0.35 (39%) in optB88-vdW and 0.16 (18%) in RPBE. On average rev-vdW-DF2 put the 7 from the gas 0.56 eV (77%) too low, the 5 splittings on the surface 0.29 eV (31%) too low and the 3 recombinations 0.28 eV (22%) too high. In rev-vdW-DF2, 29 differences between them of over 0.2 eV (0.87 on average) were 58% off, and 86% had the right sign. So rev-vdW-DF2 missed our pass mark (0.2 eV and 25%, with differences under 50% off and 85% right in sign). RPBE met it. Trends between faces are barely tested. No measured case had a halogen, a precursor or a large ligand, or was on Mo or a silicide.", "A random 162 steps were searched again on PET-MAD alone, about three times as hard and from another seed. In rev-vdW-DF2 its top was over 0.1 eV lower (about 14% of a typical barrier) in 24, and that much higher in 11. Only 10 of the lower ones were converged saddles that lead to the products, and those were at most 0.5 eV lower.", "As a test of the program alone, VASP made r²SCAN+rVV10 single points on the same structures for 1099 steps of smaller fragments without spin. Its barriers differed from our DFT code's by a mean 0.004 eV (0.6% of their mean size), and by at most 0.03."], "outcome": "The top is a saddle that was converged on DFT's forces, with a negative curvature along its mode. DFT relaxations from its two sides gave the structures before and after it. Those could stop at 0.05 eV/Å, so either may be a shelf and no true minimum.", "top_above_the_reactants_eV": {"rev-vdW-DF2": 0.27, "r²SCAN+rVV10": 0.38, "optB88-vdW": 0.26, "RPBE": 0.25, "range": "0.13 eV, 45% of their mean size (0.12 eV without RPBE)"}, "reaction_energy_eV": {"rev-vdW-DF2": 0.0, "r²SCAN+rVV10": 0.08, "optB88-vdW": 0.0, "RPBE": -0.1, "range": "0.18 eV, of values near zero (0.08 eV without RPBE)", "signs": "differ, but only by RPBE's"}, "rates": {"about": "By transition-state theory, at kT/h over the highest in free energy of the top and the two sides, with no tunnelling, diffusion or count of equivalent paths. Where two fragments meet, a constant is per site, and is to be multiplied by both coverages. The adsorbate's atoms vibrate harmonically on a rigid slab, with imaginary modes and those under 50 cm⁻¹ raised to that, which understates the entropy of what is loosely bound.", "°C": [200, 300, 400], "forward": {"rev-vdW-DF2_zero_point_change_to_the_top_eV": -0.02, "rev-vdW-DF2_prefactor_over_the_top_at_300_°C_per_s": "7.8e+12", "log10_rate_constant_per_s": {"rev-vdW-DF2": [10.3, 10.8, 11.1], "r²SCAN+rVV10": [9.1, 9.8, 10.3], "optB88-vdW": [10.3, 10.8, 11.1], "RPBE": [10.5, 10.9, 11.3], "range": [1.4, 1.1, 1.0], "range_without_RPBE": [1.2, 1.0, 0.8]}}, "backward": {"rev-vdW-DF2_zero_point_change_to_the_top_eV": -0.01, "rev-vdW-DF2_prefactor_over_the_top_at_300_°C_per_s": "3.7e+12", "log10_rate_constant_per_s": {"rev-vdW-DF2": [9.8, 10.3, 10.6], "r²SCAN+rVV10": [9.5, 10.0, 10.4], "optB88-vdW": [9.8, 10.3, 10.6], "RPBE": [9.0, 9.6, 10.0], "range": [0.8, 0.7, 0.6], "range_without_RPBE": [0.3, 0.3, 0.2]}}}, "in_rev-vdW-DF2": {"apart": {"SiF3*": "F to 1 Hf (×2); Si to 2 Hf", "F*": "F to 1 Hf", "SiF2*": "Si to 2 Hf and 1 Si; F to 1 Hf"}, "along_the_path": {"before": {"eV_against_the_top_on_the_structures_mesh": -0.27, "parting_Si2–F4_Å": 1.74, "bonded": "Si to 2 Hf; F to 1 Hf (×2)"}, "top": {"eV_against_the_top_on_the_structures_mesh": 0.0, "parting_Si2–F4_Å": 2.41, "bonded": "Si to 2 Hf; F to 1 Hf (×2)"}, "after": {"eV_against_the_top_on_the_structures_mesh": -0.2, "parting_Si2–F4_Å": 3.8, "bonded": "Si to 2 Hf and 1 Si; F to 1 Hf (×2)"}}, "at_the_top": {"bonds_to_the_slab_Å": {"Si2–Hf(s)": [2.56, 3.31], "F3–Hf(s)": [2.48], "F4–Hf(s)": [2.0]}, "own_bonds_Å": {"F1–Si2": 1.6, "Si2–F3": 1.7}, "bader_charge_e": -0.95, "bader_charges_e": {"F1": -0.84, "Si2": 1.5, "F3": -0.88, "F4": -0.74}, "work_function_eV": {"clean": 4.4, "with_it": 4.97}, "d_band_centre_of_the_bonded_atoms_when_clean_eV": 1.4, "largest_move_of_a_slab_atom_Å": 0.34, "wavenumbers_cm-1": "142i 67 80 124 141 176 200 230 353 472 619 859", "structure_Å": "F1 0.00 0.00 3.08; Si2 -0.25 -0.46 1.57; F3 -0.67 -2.07 1.88; F4 -2.35 0.71 1.76; Hf(s) 0.35 0.07 -0.87; Hf(s) -0.30 -3.19 -0.31; Hf(s) -2.63 1.35 -0.11"}}, "run_times": ["a search for a fragment's poses with the learned potential PET-MAD (52 atoms): 258 s on 16 vCPUs (AMD EPYC).", "a search for a step's saddles with the learned potential PET-MAD (52 atoms): 279 s on 16 vCPUs (AMD EPYC).", "rev-vdW-DF2 search for a saddle and its ends in our DFT code, with the learned potential PET-MAD choosing the steps (52 atoms): 640 s on 16 vCPUs (AMD EPYC).", "rev-vdW-DF2 relaxation of a slab in our DFT code (48 atoms): 69 s on 16 vCPUs (Intel Xeon).", "rev-vdW-DF2 single point on a slab in our DFT code, with a search for lower electronic states, 3 runs (48 to 52 atoms): 25 to 356 s each on 16 vCPUs (Intel Xeon).", "r²SCAN+rVV10 single point on a slab in our DFT code, with a search for lower electronic states, 2 runs (48 to 52 atoms): 90 to 184 s each on 16 vCPUs (AMD EPYC, Intel Xeon).", "optB88-vdW single point on a slab in our DFT code, with a search for lower electronic states, 2 runs (48 to 52 atoms): 37 to 50 s each on 16 vCPUs (AMD EPYC).", "RPBE single point on a slab in our DFT code, with a search for lower electronic states, 2 runs (48 to 52 atoms): 24 to 32 s each on 16 vCPUs (AMD EPYC).", "searches for saddles and their ends with a learned potential, and not DFT (52 atoms): 15 s on one shared H100.", "rev-vdW-DF2 force constants of an adsorbate by finite differences in our DFT code (52 atoms): 417 s on 16 vCPUs (AMD EPYC)."]}